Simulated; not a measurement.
{"material": "AlN with Lu on 8.33% of the cation sites, as a (0001) film at +2% biaxial strain", "series": ["AlN with 4 X on cation sites, in a cell of 48 formula units, as a film at +2% strain: the element X changes", "AlN with 4 Lu on cation sites, in a cell of 48 formula units, as a film: the strain changes", "AlN with n Lu on cation sites, in a cell of 48 formula units, as a film at +2% strain: the number n changes"], "method": "Plane-wave PAW DFT in our DFT code, with static nuclei, in a neutral periodic cell of 48 formula units, Al44Lu4N48. Structures were searched with the learned potential PET-MAD, which also proposed the steps, and relaxed on r²SCAN+rVV10's forces at the k-point (¼, ¼, ¼). Values in r²SCAN, PBEsol and LDA are each relaxed again in that functional, on its own lattice, and HSE06's are single points on the r²SCAN+rVV10 structures. Energies, gaps and charges are taken on four k-points that include Γ, after a search for lower electronic states, which also tries spin in the main method, and in the others if the gap is narrow. A gap is between the last filled and the first empty level there, a defect's included. The smooth cutoff is centred at 570 eV, or 510 eV in HSE06. The film is a bulk cell with no surfaces, whose plane is held at this strain from the same composition's stress-free wurtzite phase (positive is tensile). Its height is free. The cations are in one fixed quasi-random arrangement. Coordinations are Hoppe's effective ones, with their weighted bond lengths. The layered structure is the wurtzite's own cell, relaxed with each column's mean buckling held at zero, so it needn't be a minimum. Two cells' levels are lined up by the mean electrostatic potential at their N atoms. There is no vibrational, surface or interface energy.", "known_errors": ["The checks against measurements give mean differences, for r²SCAN+rVV10 unless another method is named. Our marks were set beforehand. A value's is in brackets, and changes between compositions or stresses have to be within 50% of their size, with 80% going the right way.", "The lattice constant a, against AlScN and GaScN films: 0.8% off on 13 values (mark 1%); the changes are 31% off; 9 of 9 go the right way. This met our marks.", "The ratio c/a, against AlScN, AlBN, GaScN and ZnMgO films: 0.9% off on 20 values (mark 1.5%); the changes are 33% off; 12 of 12 go the right way. This met our marks.", "The HSE06 gap, against AlScN, AlBN, AlYN and ZnMgO films: 12% off on 13 values (mark 10%); the changes are 39% off; 7 of 8 go the right way. This missed our marks.", "The dopant's share past which rock salt is lower than wurtzite, against where it first appears in films: 33% off on 4 values (mark 25%). This missed our marks. It's 49% against 35 to 40% in AlScN, 37% against 58% in ZnMgO, and 19% against 30% in AlCrN.", "Other dopants weren't checked, nor the effects of vacancies or strain.", "VASP's r²SCAN+rVV10 differs by 1% on 7 energies (of 339 meV per formula unit on average).", "In undoped crystals, on 33 energies (of 350 meV per formula unit on average), the differences from the RPA are 3% for r²SCAN+rVV10, 5% for r²SCAN, 9% for PBEsol, 6% for LDA and 4% for HSE06.", "A doped cell's stress-free phases are searched twice, the second time harder. So a lower form may remain.", "Another quasi-random arrangement of the dopants changed 36 energies between phases by 5% on average, and 27 meV per formula unit at most."], "energy_over_the_wurtzite_phase_meV_per_formula_unit": {"layered hexagonal (held flat)": {"r²SCAN+rVV10": 259.7, "r²SCAN": 267.5, "PBEsol": 224.1, "LDA": 224.8, "HSE06": 263.3, "methods_agree_on_the_sign": "yes"}}, "lowest_of_these": {"r²SCAN+rVV10": "wurtzite", "r²SCAN": "wurtzite", "PBEsol": "wurtzite", "LDA": "wurtzite", "HSE06": "wurtzite"}, "changes": {"from": "AlN with Lu on 8.33% of the cation sites, as a (0001) film at 0% biaxial strain", "the layered hexagonal (held flat) phase's energy over the wurtzite phase's, in meV per formula unit": {"r²SCAN+rVV10": -142.3, "r²SCAN": -139.7, "PBEsol": -137.9, "LDA": -144.1, "HSE06": -139.8, "methods_agree_on_the_sign": "yes"}, "the wurtzite phase's gap, in eV": {"r²SCAN+rVV10": -0.28, "r²SCAN": -0.28, "PBEsol": -0.29, "LDA": -0.28, "HSE06": -0.32, "methods_agree_on_the_sign": "yes"}, "the wurtzite phase's last filled and first empty levels, in eV": {"HSE06": [0.17, -0.16]}}, "phases": {"wurtzite": {"search": "PET-MAD relaxed 17 starts, of which 17 kept this phase, and r²SCAN+rVV10 refined 1.", "r²SCAN+rVV10": {"a_A": 3.22, "c_A": 4.935, "c_over_a": 1.533, "mean_u": 0.391, "least_and_most_buckling_of_a_column_A": [0.39, 0.58], "volume_per_cation_site_A3": 22.15, "by_element": {"Al": {"coordination": 4.0, "bond_A": 1.915, "bader_charge_e": 2.49}, "Lu": {"coordination": 4.1, "bond_A": 2.163, "bader_charge_e": 1.95}, "N": {"coordination": 3.9, "bond_A": 1.923, "bader_charge_e": -2.45}}, "mean_stress_in_the_plane_GPa": 7.9}, "r²SCAN": {"a_A": 3.224, "c_A": 4.945}, "PBEsol": {"a_A": 3.228, "c_A": 4.935}, "LDA": {"a_A": 3.202, "c_A": 4.893}, "gap_eV": {"r²SCAN+rVV10": 4.13, "r²SCAN": 4.14, "PBEsol": 3.42, "LDA": 3.69, "HSE06": 4.86}}, "layered hexagonal (held flat)": {"r²SCAN+rVV10": {"a_A": 3.22, "c_A": 4.371, "c_over_a": 1.358, "mean_u": 0.5, "least_and_most_buckling_of_a_column_A": [0.0, 0.0], "volume_per_cation_site_A3": 19.62, "by_element": {"Al": {"coordination": 3.9, "bond_A": 1.88, "bader_charge_e": 2.52}, "Lu": {"coordination": 4.7, "bond_A": 2.123, "bader_charge_e": 1.9}, "N": {"coordination": 3.8, "bond_A": 1.89, "bader_charge_e": -2.47}}, "mean_stress_in_the_plane_GPa": -18.7}, "r²SCAN": {"a_A": 3.224, "c_A": 4.384}, "PBEsol": {"a_A": 3.228, "c_A": 4.37}, "LDA": {"a_A": 3.202, "c_A": 4.322}, "gap_eV": {"r²SCAN+rVV10": 3.35, "r²SCAN": 3.39, "PBEsol": 2.83, "LDA": 2.78, "HSE06": 4.12}, "last_filled_and_first_empty_levels'_shifts_from_the_wurtzite_phase_eV": {"HSE06": [1.24, 0.5]}}}, "r²SCAN+rVV10_structure_of_the_wurtzite_phase": {"cell_A": [[9.659, 0.0, 0.0], [0.0, 11.153, 0.0], [0.0, 0.0, 9.87]], "fractional_positions": {"Al": "0.9990 0.0023 0.0003; 0.1650 0.2502 0.9991; 0.0010 0.1663 0.2513; 0.1567 0.4140 0.2468; 0.9941 0.9994 0.5017; 0.1604 0.2520 0.5012; 0.9997 0.1671 0.7501; 0.1623 0.4188 0.7543; 0.9984 0.5008 0.0002; 0.1643 0.7495 0.0004; 0.0029 0.6674 0.2513; 0.1581 0.9153 0.2461; 0.9936 0.4979 0.5019; 0.1591 0.7539 0.5017; 0.0005 0.6659 0.7501; 0.1633 0.9168 0.7562; 0.3322 0.0003 0.0038; 0.5006 0.2468 0.0047; 0.3300 0.1726 0.2475; 0.5075 0.4075 0.2507; 0.5061 0.2440 0.4971; 0.3314 0.1613 0.7544; 0.3318 0.5012 0.0090; 0.4950 0.7532 0.9951; 0.3288 0.6793 0.2485; 0.5031 0.9193 0.2465; 0.5058 0.7535 0.5063; 0.3273 0.6707 0.7527; 0.5007 0.9177 0.7548; 0.6688 0.0002 0.9999; 0.8345 0.2486 0.0006; 0.6701 0.1634 0.2501; 0.8362 0.4103 0.2512; 0.6740 0.9973 0.5010; 0.8335 0.2484 0.5003; 0.6688 0.1601 0.7504; 0.8388 0.4158 0.7519; 0.6693 0.4941 0.0010; 0.8405 0.7539 0.9978; 0.8385 0.9205 0.2506; 0.6783 0.4998 0.5038; 0.8351 0.7508 0.5049; 0.6722 0.6698 0.7537; 0.8357 0.9174 0.7515", "Lu": "0.3320 0.9993 0.4878; 0.4994 0.4137 0.7426; 0.3288 0.5037 0.4778; 0.6671 0.6679 0.2393", "N": "0.9996 0.0047 0.1918; 0.1636 0.2506 0.1906; 0.9986 0.1638 0.4457; 0.1410 0.4082 0.4363; 0.0001 0.0015 0.6959; 0.1671 0.2508 0.6969; 0.0000 0.1672 0.9427; 0.1662 0.4175 0.9494; 0.9960 0.5018 0.1922; 0.1631 0.7501 0.1915; 0.9982 0.6633 0.4463; 0.1421 0.9102 0.4365; 0.9997 0.4995 0.6958; 0.1629 0.7538 0.6960; 0.0009 0.6656 0.9422; 0.1650 0.9168 0.9499; 0.3304 0.0026 0.2038; 0.5016 0.2439 0.1963; 0.3306 0.1885 0.4375; 0.5231 0.4079 0.4490; 0.3300 0.9959 0.7083; 0.4999 0.2258 0.6885; 0.3326 0.1668 0.9485; 0.4970 0.4152 0.9616; 0.3332 0.5015 0.2105; 0.4818 0.7619 0.1835; 0.3330 0.6949 0.4401; 0.5232 0.9099 0.4377; 0.3138 0.5105 0.6968; 0.5001 0.7504 0.7017; 0.3305 0.6664 0.9464; 0.5005 0.9200 0.9468; 0.6702 0.9995 0.1918; 0.8360 0.2463 0.1943; 0.6713 0.1614 0.4430; 0.8346 0.4134 0.4442; 0.6694 0.9957 0.6954; 0.8324 0.2492 0.6944; 0.6674 0.1665 0.9445; 0.8354 0.4140 0.9441; 0.6707 0.4800 0.1906; 0.8541 0.7613 0.1884; 0.6689 0.6656 0.4591; 0.8346 0.9150 0.4448; 0.6869 0.5087 0.6958; 0.8369 0.7530 0.6986; 0.6682 0.6668 0.9537; 0.8346 0.9188 0.9432"}}, "run_times": ["one phase's search with PET-MAD, and its r²SCAN+rVV10 relaxations in our DFT code (96 atoms): 211 s on 4 vCPUs (AMD EPYC).", "one phase's search with PET-MAD, and its r²SCAN+rVV10 relaxations in our DFT code (96 atoms): 113 s on 8 vCPUs (AMD EPYC).", "one phase's r²SCAN+rVV10 relaxations in our DFT code as a clamped film, with starts and steps from PET-MAD (96 atoms): 111 s on 8 vCPUs (AMD EPYC).", "one route's r²SCAN+rVV10 relaxations and elastic bands in our DFT code, with starts and steps from PET-MAD (96 atoms): 553 s on 8 vCPUs (Intel Xeon).", "r²SCAN+rVV10 single points in our DFT code, with a search for lower electronic states and Bader charges (96 atoms): 351 s on 8 vCPUs (Intel Xeon).", "the phases, bands and saddle relaxed again in r²SCAN, in our DFT code, with steps from PET-MAD (96 atoms): 821 s on 8 vCPUs (Intel Xeon).", "r²SCAN single points in our DFT code, with a search for lower electronic states (96 atoms): 79 s on 8 vCPUs (Intel Xeon).", "the phases, bands and saddle relaxed again in PBEsol, in our DFT code, with steps from PET-MAD (96 atoms): 397 s on 8 vCPUs (Intel Xeon).", "PBEsol single points in our DFT code, with a search for lower electronic states (96 atoms): 165 s on 8 vCPUs (Intel Xeon).", "the phases, bands and saddle relaxed again in LDA, in our DFT code, with steps from PET-MAD (96 atoms): 442 s on 8 vCPUs (Intel Xeon).", "LDA single points in our DFT code, with a search for lower electronic states (96 atoms): 152 s on 8 vCPUs (Intel Xeon).", "HSE06 single points in our DFT code, with a search for lower electronic states (96 atoms): 564 s on 16 vCPUs (AMD EPYC)."]}